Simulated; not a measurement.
{"series": "The resistivity of foreign atoms on the Al site of Zr4Al3", "what_changes": "the foreign element", "about": "These values are gathered from the members' own records, and the series may have further members that aren't given here. A pair of members is compared in the methods that have both. The methods disagree on it if two put it in opposite orders, each by more than any stated margin, and it's otherwise too close to tell if one is within that margin. Signs are counted likewise. A percentage is null where the mean size is within the margin. Agreement between methods doesn't show that they're right.", "quantities": [{"quantity": "the added resistivity in the dilute limit, in µΩ·cm per at.%, as a mean over directions", "methods_and_checks": ["The cold residual resistivity of a lone relaxed defect, by plane-wave PAW DFT, with no spin–orbit coupling. This method passed its lab check on elemental metals. The main method differed from the measured residual resistivities of 67 solutes and vacancies, in 12 elemental metals, by 30% on average, where our limit for passing is 35%. The 6 vacancies were off by a factor of 1.6 on average (5 too high), and the 12 solutes in cobalt by a factor of 1.6 on average (11 too low). The worst was a magnetic solute, too low by a factor of 4.9 in r²SCAN, but within a quarter in three other functionals. The main method differed from 6 less certain values, among them Ru's only two, by a factor of 2.3 on average. We found no measurement for Rh, Ir or a compound."], "members": [{"member": "C bound to a vacancy on the Al site", "note": "In r²SCAN it's only metastable, since the same atoms are 0.14 eV lower as a pair: C in a hole 2.8 Å from a vacancy on the Al site. But that pair is the higher in PBEsol. Another form lies within 0.04 eV, and may be the real one.", "r²SCAN": 16.0, "PBEsol": 13.5, "RPBE": 15.8, "LAK": 18.7}, {"member": "N bound to a vacancy on the Al site", "r²SCAN": 44.4, "PBEsol": 40.5, "RPBE": 44.4, "LAK": 49.2}, {"member": "O bound to a vacancy on the Al site", "r²SCAN": 34.5, "PBEsol": 32.3, "RPBE": 34.6, "LAK": 36.6}, {"member": "Cl bound to a vacancy on the Al site", "note": "It has a moment only in r²SCAN, and r²SCAN tends to overstate metals' moments. In r²SCAN the program warns that the defect's disturbance fills the supercell.", "r²SCAN": 43.6, "PBEsol": 37.0, "RPBE": 43.1}], "agreement": {"margin": 0.1, "PBEsol against r²SCAN": {"on_each_member's_sign": {"agree": 4, "disagree": 0}, "on_each_pair's_order": {"agree": 6, "disagree": 0}, "mean_difference": -3.8, "mean_absolute_difference_as_percent_of_the_mean_size": 11.0, "mean_absolute_difference_in_changes_between_members_as_percent_of_their_mean_size": 15.5}, "RPBE against r²SCAN": {"on_each_member's_sign": {"agree": 4, "disagree": 0}, "on_each_pair's_order": {"agree": 6, "disagree": 0}, "mean_difference": -0.15, "mean_absolute_difference_as_percent_of_the_mean_size": 0.6, "mean_absolute_difference_in_changes_between_members_as_percent_of_their_mean_size": 2.1}, "LAK against r²SCAN": {"on_each_member's_sign": {"agree": 3, "disagree": 0}, "on_each_pair's_order": {"agree": 3, "disagree": 0}, "mean_difference": 3.2, "mean_absolute_difference_as_percent_of_the_mean_size": 10.1, "mean_absolute_difference_in_changes_between_members_as_percent_of_their_mean_size": 9.5}}}]}